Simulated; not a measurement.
{"formula": "BaS3O9", "space_group": "P2_1", "property": "Pockels effect", "method": {"name": "r²SCAN perturbation theory for χ⁽²⁾, the Raman tensors, the Born charges and the vibrations at Γ, in a clamped cell at 0 K and at low optical frequency", "program": "The DFT code, with our own scripts for combining those by Veithen, Gonze and Ghosez's formula", "known_error": "In our tests on ten bulk crystals with gaps over 1.5 eV in r²SCAN, a main entry was typically 16% from the measured one and 0.6 to 1.3 times it, but three or four times off against films of AlN and GaN, and other entries were rougher."}, "notes": ["r is in Voigt's notation, with x along a, y along b and z normal to both. Symmetry gives the entries that aren't listed, and all change sign in the inverted crystal.", "Each largest value is over all polarisations of the light and directions of the field. The field's sense, which isn't given, is the one that makes r positive, and its parts' signs follow that.", "A field E changes the refractive index n by −n³rE/2.", "The electrons' and the ions' parts are given for the six largest entries only.", "The remaining notes are on the crystal's structure and ground state.", "The gap in r²SCAN is typically 20 to 30% too narrow, by our tests."], "caution": "The crystal's structure or ground state is in some doubt; see the notes after the results.", "values": {"largest_r_pm_per_V": 2.92, "largest_n3r_pm_per_V": 11.1, "largest_n3r_over_the_permittivity_along_the_field_pm_per_V": 1.86, "of_the_largest_r": {"light_polarised": "at θ = 77° from z and φ = 119° from x", "field": "at θ = 68° from z and φ = −53° from x", "electrons_part_pm_per_V": 0.92, "ions_part_pm_per_V": 2.0, "clamped_permittivity_along_the_field": 6.79, "vibrations_that_give_most": [{"frequency_cm-1": 96, "part_pm_per_V": 0.67, "kinetic_energy": "53% on O, 29% on S and 18% on Ba"}]}, "of_the_largest_n3r_over_the_permittivity": {"light_polarised": "along b", "field": "along b", "refractive_index": 1.56, "r_pm_per_V": 2.72, "electrons_part_pm_per_V": 1.12, "ions_part_pm_per_V": 1.6, "clamped_permittivity_along_the_field": 5.57, "vibrations_that_give_most": [{"frequency_cm-1": 129, "part_pm_per_V": 0.54, "kinetic_energy": "56% on O, 22% on Ba and 22% on S"}, {"frequency_cm-1": 64, "part_pm_per_V": 0.5, "kinetic_energy": "59% on O and 40% on S"}]}, "r_pm_per_V": {"r22": 2.72, "r32": -2.67, "r43": -1.8, "r61": 1.67, "r12": 0.94, "r41": -0.79, "r63": 0.49, "r52": -0.47}, "electrons_parts_pm_per_V": {"r22": 1.12, "r32": -0.52, "r43": -0.5, "r61": 0.43, "r12": 0.42, "r41": -0.02}, "ions_parts_pm_per_V": {"r22": 1.6, "r32": -2.15, "r43": -1.29, "r61": 1.24, "r12": 0.53, "r41": -0.77}, "refractive_indices_for_light_polarised": {"at θ = 13° from z and φ = 180° from x": 1.536, "along b": 1.56, "at θ = 77° from z and φ = 0° from x": 1.591}}, "structure": {"cell": {"a": 8.088, "b": 7.867, "c": 7.592, "beta": 121.82}, "sites": [["Ba", "2a", 0.2745, 0, 0.3227], ["S", "2a", 0.1066, 0.136, 0.7299], ["S", "2a", 0.2145, 0.5145, 0.2502], ["S", "2a", 0.3748, 0.5221, 0.8743], ["O", "2a", 0.0718, 0.4971, 0.3401], ["O", "2a", 0.0903, 0.5546, 0.0325], ["O", "2a", 0.0181, 0.3013, 0.7036], ["O", "2a", 0.3081, 0.6905, 0.795], ["O", "2a", 0.166, 0.0966, 0.5864], ["O", "2a", 0.2503, 0.0945, 0.944], ["O", "2a", 0.3083, 0.3498, 0.2993], ["O", "2a", 0.3533, 0.6497, 0.3688], ["O", "2a", 0.4278, 0.4149, 0.7565]], "relaxed_in": "r²SCAN", "starting_structure": "a calculated one from the Alexandria database"}, "ground_state": {"method": "r²SCAN", "program": "dft", "energy_above_hull_meV_per_atom": 3, "magnetic_order": "none"}, "notes_on_the_results": {"notes": ["The electrons' response keeps r²SCAN's own gap, which is about 3.4 eV on its k-mesh, though a mesh can miss the band edges. The cell is clamped, as above its acoustic resonances, so the part that a piezoelectric strain adds is left out.", "An assumed error of 0.06 eV/Å² in the force constants could change the largest r by about 0.42 pm/V.", "The product n³r is largest for about the same light and field as r.", "An assumed error of 0.06 eV/Å² in the force constants could change the r in the largest n³r over the permittivity by about 0.39 pm/V.", "The remaining notes are on the crystal's structure and ground state.", "The crystal's relaxation moved far from the starting structure."]}, "run_times": {"this_property": ["r²SCAN DFPT Raman tensors and χ⁽²⁾ with their ground state (26 atoms, 2×2×2 k-mesh, 3×3×3 k-mesh for the density and further k-points of its own for the field's response): 2.0 min on 16 vCPUs (Intel Xeon).", "r²SCAN DFPT Γ-point phonons, permittivity and Born charges with their ground state (26 atoms, 3×3×3 k-mesh, further k-points of its own for the field's response): 81 s on 16 vCPUs (AMD EPYC).", "Together these used 54 vCPU-minutes."]}}